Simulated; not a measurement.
{"formula": "SrZn3In", "space_group": "I4mm", "property": "plasma frequency and Fermi velocity", "method": {"name": "r²SCAN", "program": "The DFT code and BoltzTraP2 26.3.1", "known_error": "In our tests on 28 metals, its plasma frequencies missed the measured ones by 13% in the median and were mostly too high, most of all in the magnets Fe and FeSn, at 1.7 and 2.6 times the measured."}, "notes": ["BoltzTraP2 interpolated the bands from 180 irreducible k-points. The sums over the Fermi surface are at 300 K, without spin–orbit coupling. The plasma frequency is Drude's, unscreened. All electrons are taken to have one mean free path λ, which isn't calculated. Correlations that make electrons heavier are left out."], "structure": {"cell": {"a": 4.479, "c": 10.985}, "sites": [["Sr", "2a", 0, 0, 0], ["Zn", "2a", 0, 0, 0.3761], ["Zn", "4b", 0, 0.5, 0.2649], ["In", "2a", 0, 0, 0.624]], "relaxed_in": "r²SCAN", "starting_structure": "a calculated one from the Alexandria database"}, "values": {"plasma_frequency_eV": 5.91, "rms_fermi_velocity_1e5_m_per_s": 8.3, "resistivity_times_mean_free_path_1e-16_ohm_m2": 12.2, "lowest_plasma_frequency_eV": 5.8, "highest_plasma_frequency_eV": 5.97, "resistivity_times_mean_free_path_along_best_axis_1e-16_ohm_m2": 11.4, "resistivity_times_mean_free_path_along_worst_axis_1e-16_ohm_m2": 14.3}, "ground_state": {"method": "r²SCAN", "program": "dft", "energy_above_hull_meV_per_atom": 71, "magnetic_order": "none"}, "notes_on_the_results": {"notes": ["The plasma frequency is 5.97 eV in the ab plane and 5.80 along c, with a root mean square of 5.91. On their own k-mesh, these sums have 0.43 states per eV and atom at the Fermi level.", "The resistivity times λ is 11.4 × 10⁻¹⁶ Ω m² in the ab plane and 14.3 along c, with a harmonic mean of 12.2.", "The remaining notes are on the crystal's structure and ground state.", "The crystal's relaxation began in space group Fmm2 with 5 atoms in the primitive cell, and ended within 0.03 Å of the higher symmetry of space group I4mm."]}, "run_times": {"this_property": ["r²SCAN single point with band energies, 3 runs (5 atoms, 400 k-points): from 15 s (bands at 89 k-points) to 25 s (bands at 320 k-points) on 4 vCPUs (AMD EPYC), summing to 59 s.", "BoltzTraP2, band interpolation and Boltzmann transport, 2 runs (5 atoms, 4 bands): 9 s (180 irreducible k-points) and 10 s (89 irreducible k-points) on 4 vCPUs (AMD EPYC).", "Together these used 5.2 vCPU-minutes."]}}